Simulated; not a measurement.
{"formula": "BaPbGa4O8", "space_group": "Imm2", "property": "refractive index and optical absorption", "method": {"name": "r²SCAN by independent particles, moved to HSE06's gap, without excitons, local fields, phonons or spin–orbit coupling", "program": "dft", "known_error": "In our tests on 54 crystals with direct gaps over 1.2 eV, it missed the refractive index measured below the gap by 3% on average, while Abbe numbers were about a quarter too high, and absorption near the edge was often only half the measured."}, "notes": ["The onsets share the error of HSE06's gap. In our tests on 56 compounds of Tl, Pb or Bi, HSE06 without spin–orbit coupling missed the measured gap by 0.5 eV on average, and was usually too wide.", "Coordinates of k are in the reciprocal axes of the conventional cell.", "The remaining notes are on the crystal's structure and ground state.", "The gap in r²SCAN is typically 20 to 30% too narrow, by our tests.", "With spin–orbit coupling a gap in r²SCAN is usually too narrow, so it needn't be nearer the real one than the gap without."], "caution": "Some of these results are doubtful; see the notes after them.", "structure": {"cell": {"a": 8.497, "b": 9.425, "c": 5.189}, "sites": [["Ba", "2a", 0, 0, 0], ["Pb", "2b", 0, 0.5, 0.4359], ["Ga", "8e", 0.2069, 0.3359, 0.9584], ["O", "4c", 0.1969, 0, 0.5716], ["O", "4d", 0, 0.3347, 0.0667], ["O", "8e", 0.2217, 0.3296, 0.6047]], "relaxed_in": "r²SCAN", "starting_structure": "a calculated one, made by putting other elements into a structure from the Materials Project or the Crystallography Open Database and relaxing it with the learned potential PET-OMat"}, "values": {"refractive_index_at_long_wavelengths": 1.89, "electronic_permittivity": 3.56, "refractive_index_at_589_nm": 1.93, "refractive_index_at_589_nm_by_polarisation": {"along a": 1.91, "along b": 1.94, "along c": 1.93}, "birefringence_at_long_wavelengths": 0.025, "birefringence_at_589_nm": 0.026, "abbe_number": 30, "onset_of_direct_absorption_at_1_per_μm_eV": 4.94, "onset_above_band_gap_eV": 0.19, "onset_of_direct_absorption_at_10_per_μm_eV": 4.97, "direct_absorption_at_589_nm_per_μm": 0, "efficiency_of_an_ideal_solar_cell_0.5_μm_thick_by_direct_absorption_percent": 0.0}, "ground_state": {"method": "r²SCAN", "program": "dft", "energy_above_hull_meV_per_atom": 20, "magnetic_order": "none"}, "notes_on_the_results": {"notes": ["Every transition is moved up by 0.86 eV, which makes the least direct gap 4.94 eV, as in HSE06. The band gap in HSE06 is 4.75 eV, and without phonons nothing is absorbed between the two.", "The transition across r²SCAN's least direct gap, at a point near k = (0.5, 0.01, 0), is allowed: its Kane energy 2|p|²/m is 1.17 eV, as a mean over polarisations (3.5 along a, 0.00 along b and 0.05 along c).", "The polarisations' onsets lie close together: their spread, from where one reaches 1 per μm to where all do, is 0.04 eV.", "Up to 12 eV, the mean ε₂, smoothed by 0.1 eV, has peaks of 3.4 at 5.2 eV, 4.1 at 6.3 eV, 2.9 at 7.5 eV and 3.4 at 8.6 eV.", "Spin–orbit coupling, which is left out, narrows the least direct gap by 0.26 eV, and may move the onsets by as much."]}, "run_times": {"this_property": ["HSE06 single point with band energies (14 atoms, 32 k-points, bands at 3 k-points): 16 s on 16 vCPUs (AMD EPYC).", "r²SCAN single point with independent-particle optics (14 atoms, 96 k-points, 48-point k-mesh for the optics, 112 bands, k·p interpolation between the k-points): 52 s on 4 vCPUs (AMD EPYC).", "r²SCAN single point with independent-particle optics (14 atoms, 96 k-points, 1 k-point for the optics, 31 empty bands): 24 s on 4 vCPUs (AMD EPYC).", "Together these used 9.3 vCPU-minutes."]}}